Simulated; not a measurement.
{"material": "SnS on ZrSe₂", "family": "stacked monolayers of unlike semiconductors", "design": {"first": "ZrSe2", "second": "SnS"}, "what": "The band offsets of one monolayer on another. The barrier for an electron is the second sheet's conduction edge less the first's, and for a hole the first's valence edge less the second's. Where a sheet's two faces are of different elements, the one named last faces the other sheet. A polar sheet's free structure may be given either way up. No sheet's stability was tested. Structures are Cartesian, in Å.", "method": "The programs are VASP 6.6.1 (our patched build r9) and our DFT code, both without spin polarisation. Each free sheet is relaxed in r²SCAN+rVV10 in VASP, within its structure type, after a rough relaxation in PBEsol. Its band edges against the vacuum are from HSE06 in VASP, plus a shift by spin–orbit coupling. Its r²SCAN edges, which are given for comparison, are also VASP's, without the coupling. For ZrSe₂, the spin–orbit shift is from r²SCAN in VASP. For SnS, the spin–orbit shift is from r²SCAN in VASP. A slightly strained common cell gives the spacing, the binding and the dipole that joining makes, which is added to the offsets. The stack is relaxed in r²SCAN+rVV10 in VASP, with no dipole correction, and then in our DFT code, with a dipole correction, to forces of 0.03 eV/Å. Its binding and dipole are from single points in r²SCAN+rVV10 in our DFT code, with a dipole correction and without spin–orbit coupling. The common cell stands for a twisted or incommensurate stack, on which the spacing and binding depend. The sheets' mixing of states and screening of each other are left out, as are excitons, and an alloy is one ordered cell. The check against measurements used only VASP, with spin–orbit shifts from r²SCAN, so the steps in our DFT code are untested against measurement.", "check_against_measurements": {"summary": "No barrier for electrons was scored against a measurement in this family. Five between dichalcogenides of Mo, W or Pt were missed by 0.07 eV on average (Baranowski 2017, Li 2021, Catanzaro 2023, Zhao 2024, Zhang 2025). The one that was found for another sheet, from MoS₂ into BN, is converted from two measurements for holes that disagree (Xing 2020, Huberich 2026), and the calculation is 1.3 eV under their mean. The barrier for holes failed its check, mostly through doubtful measurements that it missed by up to 2.8 eV, as from WSe₂ into SnS₂ (Zribi 2019). It was 0.4 to 0.5 eV too small into BN from three dichalcogenides (Ulstrup 2019, Sushko 2020, Magorrian 2022), and 0.4 too large from MoSe₂ into PbI₂ (Xiao 2020). From WS₂ into GaS it is 0.97 eV, against 0.58 for stoichiometric GaS and 0.92 for a sulphur-poor film (Lu 2021). The least change below is a guess from those misses. No binding energy was checked.", "properties": {"barrier for electrons": {"bar": "unchecked", "least_change_taken_as_resolved": "0.6 eV"}}, "failed": {"barrier for holes": "an error in a change of 1.12 eV, against a bar of 0.35 and 1.07 for predicting no change, mostly through three doubtful measurements among nine"}}, "caution": "Some of these results are doubtful; see the notes after them.", "first": {"name": "ZrSe2", "formula": "ZrSe2", "structure_type": "octahedra, like CdI₂", "edges_against_the_facing_vacuum_eV": {"r2SCAN": {"valence": -5.984, "conduction": -5.126}, "HSE06": {"valence": -6.212, "conduction": -4.981}, "HSE06_with_spin_orbit_shift": {"valence": -6.053, "conduction": -4.978}}, "edges_in_this_cell's_zone": ["Γ", "M"], "gap_eV": 1.075, "least_direct_gap_eV": 1.757, "vacuum_rise_from_far_to_facing_side_eV": -0.0, "before_relaxing": {"symbols": ["Se", "Zr", "Se"], "cell": [[3.8896, 0.0, 0.0], [-1.9448, 3.368492, 0.0], [0.0, 0.0, 17.069465]], "positions": [[0.0, 2.245662, 7.0], [0.0, 0.0, 8.534733], [1.9448, 1.122831, 10.069465]]}, "relaxed": {"symbols": ["Se", "Zr", "Se"], "cell": [[3.796468, 0.0, 0.0], [-1.898234, 3.287837, 0.0], [0.0, 0.0, 17.132523]], "positions": [[-0.0, 2.191892, 7.0], [-0.0, 0.0, 8.566262], [1.898234, 1.095946, 10.132523]]}}, "second": {"name": "SnS", "formula": "SnS", "structure_type": "puckered, like black phosphorus", "edges_against_the_facing_vacuum_eV": {"r2SCAN": {"valence": -4.925, "conduction": -3.03}, "HSE06": {"valence": -5.128, "conduction": -2.912}, "HSE06_with_spin_orbit_shift": {"valence": -5.123, "conduction": -2.997}}, "edges_in_this_cell's_zone": ["0.56 Å⁻¹ from Γ", "0.66 Å⁻¹ from Γ"], "gap_eV": 2.126, "least_direct_gap_eV": 2.324, "vacuum_rise_from_far_to_facing_side_eV": -0.0, "before_relaxing": {"symbols": ["Sn", "S", "Sn", "S"], "cell": [[4.026, 0.0, 0.0], [0.0, 4.4408, 0.0], [0.0, 0.0, 16.5864]], "positions": [[0.0, 0.177632, 9.5864], [2.013, 2.042768, 9.5864], [2.013, 2.398032, 7.0], [0.0, -0.177632, 7.0]]}, "relaxed": {"symbols": ["Sn", "S", "Sn", "S"], "cell": [[3.966142, 0.0, 0.0], [0.0, 4.347258, 0.0], [0.0, 0.0, 16.953471]], "positions": [[0.0, 0.215361, 9.953471], [1.983071, 1.958268, 9.53263], [1.983071, 2.38899, 7.0], [0.0, 4.131897, 7.420841]]}}, "alignment": "type II, with electrons in ZrSe₂ and holes in SnS, 0.61 eV apart", "barriers_from_first_into_second_eV": {"electron": 1.513, "hole": -0.462}, "stack": {"principal_strains": [[0.0226, -0.0042], [0.0042, -0.0212]], "spacing_A": 3.17, "rigid_binding_meV_per_A2": 18.96, "rise_of_second_sheet_by_the_dipole_eV": -0.468, "before_relaxing": {"symbols": ["Se", "Zr", "Se", "Se", "Zr", "Se", "Se", "Zr", "Se", "Se", "Zr", "Se", "Se", "Zr", "Se", "Se", "Zr", "Se", "Se", "Zr", "Se", "Se", "Zr", "Se", "Sn", "S", "Sn", "S", "Sn", "S", "Sn", "S", "Sn", "S", "Sn", "S", "Sn", "S", "Sn", "S", "Sn", "S", "Sn", "S", "Sn", "S", "Sn", "S"], "cell": [[7.764464, 0.0, 0.0], [3.882231, 13.096677, 0.0], [0.0, 0.0, 23.901994]], "positions": [[7.764462, 8.731117, 7.0], [9.705578, 9.822508, 8.566262], [7.764462, 10.913897, 10.132523], [5.823347, 5.456948, 7.0], [7.764463, 6.548338, 8.566262], [5.823347, 7.639728, 10.132523], [3.882231, 2.182779, 7.0], [5.823347, 3.274169, 8.566262], [3.882231, 4.365559, 10.132523], [5.823346, 12.005287, 7.0], [3.882232, -0.0, 8.566262], [1.941115, 1.09139, 10.132523], [3.88223, 8.731117, 7.0], [5.823347, 9.822508, 8.566262], [3.88223, 10.913897, 10.132523], [1.941115, 5.456948, 7.0], [3.882231, 6.548338, 8.566262], [9.705578, 7.639728, 10.132523], [7.764463, 2.182779, 7.0], [1.941116, 3.274169, 8.566262], [7.764463, 4.365559, 10.132523], [9.705578, 12.005287, 7.0], [0.0, 0.0, 8.566262], [5.823347, 1.09139, 10.132523], [8.074463, 8.68485, 13.948523], [6.133347, 6.934606, 14.369364], [6.133347, 6.502071, 16.901994], [8.074463, 4.751827, 16.481153], [8.074463, 4.319291, 13.948523], [6.133347, 2.569047, 14.369364], [6.133347, 2.136512, 16.901994], [8.074463, 0.386268, 16.481153], [4.192231, 8.68485, 13.948523], [10.015579, 6.934606, 14.369364], [2.251115, 6.502071, 16.901994], [4.192231, 4.751827, 16.481153], [4.192231, 4.319291, 13.948523], [2.251116, 2.569047, 14.369364], [2.251116, 2.136512, 16.901994], [4.192232, 0.386268, 16.481153], [8.074462, 13.050409, 13.948523], [6.133347, 11.300165, 14.369364], [6.133347, 10.86763, 16.901994], [8.074463, 9.117385, 16.481153], [4.192231, 13.050409, 13.948523], [10.015578, 11.300165, 14.369364], [10.015578, 10.86763, 16.901994], [4.192231, 9.117385, 16.481153]]}, "relaxed": {"symbols": ["Se", "Zr", "Se", "Se", "Zr", "Se", "Se", "Zr", "Se", "Se", "Zr", "Se", "Se", "Zr", "Se", "Se", "Zr", "Se", "Se", "Zr", "Se", "Se", "Zr", "Se", "Sn", "S", "Sn", "S", "Sn", "S", "Sn", "S", "Sn", "S", "Sn", "S", "Sn", "S", "Sn", "S", "Sn", "S", "Sn", "S", "Sn", "S", "Sn", "S"], "cell": [[7.764464, 0.0, 0.0], [3.882231, 13.096677, 0.0], [0.0, 0.0, 23.364582]], "positions": [[7.887199, 8.721434, 7.10663], [9.826479, 9.800338, 8.652788], [7.887992, 10.894943, 10.19386], [5.945304, 5.455043, 7.07774], [7.887767, 6.519058, 8.630305], [5.946239, 7.594414, 10.202653], [4.003493, 2.152221, 7.032502], [5.941572, 3.242073, 8.59111], [4.002422, 4.301211, 10.147958], [5.945195, 11.96518, 7.065577], [4.001866, -0.018444, 8.583344], [2.063188, 1.04981, 10.148728], [4.004967, 8.721434, 7.10663], [5.944246, 9.800338, 8.652789], [4.005759, 10.894944, 10.19386], [2.063072, 5.455042, 7.07774], [4.005535, 6.519058, 8.630304], [9.828471, 7.594414, 10.202653], [7.885725, 2.152222, 7.032502], [2.05934, 3.242071, 8.591111], [7.884654, 4.301211, 10.147958], [9.827427, 11.96518, 7.065578], [7.884099, -0.018444, 8.583343], [5.94542, 1.04981, 10.148727], [7.953245, 8.666308, 13.305475], [6.012816, 6.910097, 13.819257], [6.014639, 6.56436, 16.383956], [7.95509, 4.786484, 16.040303], [7.960884, 4.426488, 13.472649], [6.017637, 2.637086, 13.735405], [6.013759, 2.137451, 16.268554], [0.189092, 0.390096, 15.817528], [4.071014, 8.666304, 13.30548], [2.130584, 6.910098, 13.819261], [2.132405, 6.564368, 16.383966], [4.072855, 4.786486, 16.040303], [4.07865, 4.426489, 13.472653], [2.135404, 2.637086, 13.735411], [2.131528, 2.137451, 16.268559], [4.071323, 0.390096, 15.817527], [7.941632, 13.076373, 13.25257], [6.004098, 11.300227, 13.646386], [6.009795, 10.924019, 16.206689], [7.951156, 9.155512, 15.836153], [4.059398, 13.076372, 13.252567], [9.88633, 11.300226, 13.64639], [9.892025, 10.924014, 16.206674], [4.068925, 9.155511, 15.836157]]}}, "notes_on_the_results": {"warnings": ["Whatever its alignment is said to be, the junction has next to no gap, by HSE06's or r²SCAN's edges or at the k-points of the strained stack. Electrons can then cross between the sheets, which the stack's coarse k-mesh counts badly, so the dipole, the barriers and the type of alignment are unreliable.", "ZrSe₂ isn't polar when free, but distorts in the stack. By our DFT code's single point on that sheet alone, the vacuum level then rises by 0.04 eV across it (4% of the smaller gap), from the first sheet's side to the second's. The dipole and the barriers leave that step out."]}, "run_times": ["relaxation in r²SCAN+rVV10, in our DFT code (48 atoms): 92 s on 8 vCPUs (Intel Xeon).", "single point in r²SCAN+rVV10, in our DFT code, 3 runs (24 to 48 atoms): 17 to 66 s each on 8 vCPUs (AMD EPYC, Intel Xeon)."]}